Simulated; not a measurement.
{"formula": "Cu3MgTe4", "space_group": "P-43m", "property": "electric field gradients and quadrupole couplings", "method": {"name": "r²SCAN", "program": "dft", "known_error": "In our tests on 74 crystals, 83 quadrupole couplings of various elements lay typically 10% from the measured ones, and within 25% four times in five, though small ones can be far off."}, "notes": ["The gradients are for atoms at rest. Vzz is the tensor's principal value of largest size. A coupling is the size of eQVzz/h, for the isotope's tabulated quadrupole moment Q (Stone, IAEA, INDC(NDS)-0833, 2021).", "Spin–orbit coupling is left out, which can move the gradients at and beside Te. In our tests it moved some heavy elements' by next to nothing, and Bi's in Bi₂Se₃ by over half."], "caution": "Some of these results are doubtful; see the notes after them.", "values": {"sites": {"Cu": {"Vzz_1e21_V_per_m2": -1.3, "asymmetry": 0.0, "Vzz_axis": "along ⟨100⟩ (towards a neighbouring Mg)", "isotope": "63Cu", "quadrupole_coupling_size_MHz": 6.9, "highest_NQR_line_MHz": 3.45}, "Mg": {"Vzz_1e21_V_per_m2": 0.0}, "Te": {"Vzz_1e21_V_per_m2": -11.5, "asymmetry": 0.0}}}, "structure": {"cell": {"a": 5.828}, "sites": [["Cu", "3c", 0, 0.5, 0.5], ["Mg", "1b", 0.5, 0.5, 0.5], ["Te", "4e", 0.2275, 0.2275, 0.2275]], "relaxed_in": "r²SCAN", "starting_structure": "a calculated one from the Alexandria database"}, "ground_state": {"method": "r²SCAN", "program": "dft", "energy_above_hull_meV_per_atom": 108, "magnetic_order": "none"}, "notes_on_the_results": {"notes": ["Among the atoms of Cu, Vzz lies along 3 different directions.", "By Löwdin's projections, Cu's d orbitals hold 9.74 electrons, and dxy + dx²−y² − (dxz + dyz)/2 − dz² is −0.06, with z along the axis of Vzz. These counts move charge from anions to cations, so they compare only between sites with like neighbours, and to about 0.03 electron. A positive imbalance makes Vzz more positive, but uneven p orbitals, which aren't counted, often outweigh it.", "At Te, a coarser mesh of k-points may change the gradient by up to a quarter, or by 0.04 × 10²¹ V/m² where it is small."]}, "run_times": {"this_property": ["r²SCAN single point with electric field gradients, 2 runs (8 atoms): 21 s (2,048 k-points) and 48 s (11×11×11 k-mesh) on 4 vCPUs.", "r²SCAN single point (8 atoms, 500 k-points): 31 s on 4 vCPUs (Intel Xeon).", "Together these used 6.7 vCPU-minutes."]}}